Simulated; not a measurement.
{"formula": "NbMnCo2", "space_group": "Fm-3m", "property": "relaxed structure and formation energy", "method": {"name": "r²SCAN", "program": "dft", "known_error": "On magnetic metals in our tests, it missed measured formation enthalpies by 0.08 eV per atom and volumes by 2% on average. Its competing phases and elements may have used any of our builds. Put on one zero, their energies agreed within 0.13 meV per atom in nine of ten, but about one magnetic run in fifty ended in another state."}, "notes": ["A learned potential took the relaxation's first steps, and DFT finished it. No distortion of lower symmetry was looked for, except any that an order of spins or orbitals brings, so the crystal may be unstable against one.", "The hull is built from a list of measured and predicted phases of these elements, in the same method. Most of those were relaxed by a learned potential and then loosely by DFT, which in a few left the potential's cell as it was.", "In our tests the cohesive energies of 22 transition metals missed by 0.4 eV per atom on average, and a compound carries its elements' errors in proportion.", "The states at the Fermi level are averaged over about 0.1 eV.", "The formation energy is relative to bcc Nb, antiferromagnetic δ-Mn (lower in r²SCAN than its usual form) and ferromagnetic fcc Co (lower in r²SCAN than its usual form).", "Our list of phases has no other structure of this formula, so none was compared.", "r²SCAN puts the magnetic metals Cr, Fe and Co too low in energy beside many of their compounds, so one that has been made can seem unstable, most of all where that element is among its competing phases. In our tests, the formation energies of CoSb, Co₂P, Zr₂Co, HfCo₂, FeGe, FeSi and Cr₃Si lay about 0.1 to 0.2 eV per atom above measured ones, but those of Pt's alloys with Cr or Fe (CrPt₃, FePt, FePt₃ and Fe₃Pt) lay about as far below.", "r²SCAN can give a metal moments that are too large, or that the real one lacks, and can choose the wrong order."], "values": {"formation_energy_eV_per_atom": -0.229, "energy_above_hull_meV_per_atom": 0, "cohesive_energy_eV_per_atom": 5.01, "band_gap_eV": 0.0, "states_at_fermi_level_per_eV_per_atom": 0.48, "unenhanced_sommerfeld_coefficient_mJ_per_K2_per_mol_of_atoms": 1.14, "density_g_per_cm3": 8.32, "volume_Å3_per_atom": 13.25, "magnetic_order": "ferromagnetic", "kind_of_order_is_decided_in_this_method": true, "net_moment_μB_per_formula_unit": 6.04, "dimensions_of_bonding": 3, "is_polar": false, "nearest_neighbours_Å": {"Mn–Co": 2.58, "Nb–Co": 2.58}, "neighbours": {"Nb": "8 Co at 2.58 Å and 6 Mn at 2.98 Å", "Mn": "8 Co at 2.58 Å and 6 Nb at 2.98 Å", "Co": "4 Nb at 2.58 Å, 4 Mn at 2.58 Å and 6 Co at 2.98 Å"}, "lowest_mixture_of_other_formulas": [{"formula": "NbCo", "space_group": "Pm-3m", "share_of_atoms": 0.5, "formation_energy_eV_per_atom": -0.127, "structure_is_from": "the Materials Project"}, {"formula": "MnCo2", "space_group": "Cmmm", "share_of_atoms": 0.25, "formation_energy_eV_per_atom": -0.151, "structure_is_from": "our own calculations"}, {"formula": "Mn2Co", "space_group": "I4/mmm", "share_of_atoms": 0.25, "formation_energy_eV_per_atom": -0.227, "structure_is_from": "our own calculations"}], "energy_above_that_mixture_meV_per_atom": -70}, "structure": {"cell": {"a": 5.963}, "sites": [["Nb", "4a", 0, 0, 0], ["Mn", "4b", 0.5, 0.5, 0.5], ["Co", "8c", 0.25, 0.25, 0.25]], "relaxed_in": "r²SCAN", "before_relaxation": {"source": "a calculated one from the Alexandria database", "space_group": "Fm-3m", "cell": {"a": 5.975}, "sites": [["Nb", "4a", 0, 0, 0], ["Mn", "4b", 0.5, 0.5, 0.5], ["Co", "8c", 0.25, 0.25, 0.25]]}}, "notes_on_the_results": {"notes": ["The relaxed crystal is itself among the listed phases, one from our own calculations."]}, "run_times": {"relaxation_and_ground_state": ["The learned potential PET-OMat, first guess at the structure, which DFT may not use (4 atoms): 7 s on 4 vCPUs (AMD EPYC).", "r²SCAN single point, 10 runs (spin-polarised): from 5 s (4 atoms, 6×6×6 k-mesh) to 26 s (8 atoms, 864 k-points) on 4 vCPUs (AMD EPYC), summing to 2.1 min.", "r²SCAN single point (16 atoms, 216 k-points, spin-polarised, light settings): 13 s on 16 vCPUs (AMD EPYC).", "r²SCAN relaxation (4 atoms, 9×9×9 k-mesh, spin-polarised, 5 steps): 10 s on 4 vCPUs (AMD EPYC).", "r²SCAN relaxation, 4 runs (spin-polarised): from 10 s (4 atoms, 16×16×16 k-mesh, 4 steps) to 14 s (8 atoms, 392 k-points, 5 steps) on 16 vCPUs (AMD EPYC), summing to 49 s.", "r²SCAN single point with band energies (4 atoms, 16×16×16 k-mesh, bands at 145 k-points, spin-polarised): 14 s on 4 vCPUs (AMD EPYC).", "Together these used 27 vCPU-minutes."]}}